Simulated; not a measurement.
{"formula": "Ra2MgNpO6", "space_group": "Fm-3m", "property": "magnetic ordering temperature, exchange couplings and magnons", "method": {"name": "r²SCAN+U (U = 1 eV on Np) fit to collinear orders' energies, with a classical Monte Carlo", "program": "The DFT code and UppASD 6.0.2", "known_error": "Our tests had too few crystals with such spins to give its error."}, "notes": ["These values belong to the calculated collinear order, which may well not be the real one, and another order would have others.", "The couplings are from the energies of collinear orders, with the relaxed crystal held. 10 runs were made, in cells of up to 40 atoms. The k-meshes have 16 to 36 points.", "The Curie–Weiss temperature is much rougher than an ordering temperature, and can have the wrong sign where couplings compete.", "With the same couplings, quantum spins S would have mean-field and Curie–Weiss temperatures (S + 1)/S times as large as these classical ones.", "With a U the couplings and magnons may still be too strong. Classical spins order too low, which can hide that in the temperature.", "The remaining notes are on the crystal's structure and ground state.", "Nearly all the compounds of Ra from which the hull is built are copies of like elements' compounds, so a missing competing phase is likelier than usual.", "The ground state's moments on neptunium are the spins alone, without the orbital moments that spin–orbit coupling brings. The real moments on neptunium, and their order, may be quite different, or they may vanish.", "With spin–orbit coupling a gap in r²SCAN+U is usually too narrow, so it needn't be nearer the real one than the gap without.", "r²SCAN+U can choose the wrong magnetic order, or give one to a crystal that really has none."], "caution": "Some of these results are doubtful; see the notes after them.", "structure": {"cell": {"a": 8.474}, "sites": [["Ra", "8c", 0.25, 0.25, 0.25], ["Mg", "4a", 0, 0, 0], ["Np", "4b", 0.5, 0.5, 0.5], ["O", "24e", 0.2548, 0, 0]], "relaxed_in": "r²SCAN+U (U = 1 eV on Np)", "starting_structure": "a guess, made by putting other elements into another crystal's structure, with its cell estimated from like compounds, by learned potentials and a fit to DFT's volumes"}, "values": {"neel_temperature_K": null}, "ground_state": {"method": "r²SCAN+U", "program": "dft", "energy_above_hull_meV_per_atom": 0, "magnetic_order": "antiferromagnetic"}, "notes_on_the_results": {"notes": ["Because of the f moments of Np, none of the figures below is given as a value.", "They are fitted to E = −Σ J e·e over pairs of unit vectors, so a positive J favours parallel spins. There are 2 couplings, out to 8.5 Å, which take in those of longer bonds. The fit misses the energies by 0.00 meV per spin, where those energies span 1.2 meV per spin. The spins are Np 1.0 μB, by the orders' net moments. Spin–orbit coupling is left out, and the functional describes the f moments of Np badly, so what follows may be far from the truth.", "The chief couplings in meV, each with the first atom's number of such neighbours and how their spins lie: Np–Np −0.16 (12 at 5.99 Å, 67% opposed), 0.00 (6 at 8.47 Å, parallel).", "All of one atom's couplings add up to: Np +0.62 meV. In such a sum each counts as positive where it favours this order. In the model, parallel spins lie 1.2 meV per spin above this order, with the structure held.", "Cooled in UppASD, the model ends in another collinear order, under 0.01 meV per spin below this order. That gain is 0.8% of the cooled state's energy. In that state the Np–Np pairs at 5.99 Å that are opposed in this order have a mean cosine of −0.50, and the Np–Np pairs at 5.99 Å that are parallel in this order have a mean cosine of 0.00.", "In a classical Monte Carlo (UppASD) the cooled state orders at 0.79 K, against 2.4 K in mean field. That state isn't the collinear order that was calculated, but is nearly level with it and has no net moment either. Couplings that oppose this order cancel 51% of those that favour it. The Monte Carlo's figure is sensitive to errors in that share. The Curie–Weiss temperature is −7.3 K for these classical spins."]}, "run_times": {"this_property": ["r²SCAN+U single point, 6 runs (spin-polarised): from 43 s (20 atoms, 36 k-points) to 3.0 min (40 atoms, 16 k-points) on 4 vCPUs (Intel Xeon), summing to 9.6 min.", "r²SCAN+U single point, 4 runs (40 atoms, 16 k-points, spin-polarised): 34 to 61 s each on 16 vCPUs (Intel Xeon), summing to 3.3 min.", "UppASD, classical Heisenberg Monte Carlo temperature scan with the model's ground state (2 spins and 18 couplings per cell, supercells of some thousands of spins): 26 s on 16 vCPUs (AMD EPYC).", "Together these used 98 vCPU-minutes."]}}